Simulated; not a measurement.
{"formula": "Sr6ZnIr2O12", "space_group": "C2/m", "property": "band gap and magnetic moments under pressure", "method": {"name": "r²SCAN, from cells of slightly less and more volume with the shape and atoms relaxed, at 0 K", "program": "dft", "known_error": "In our tests of r²SCAN on nine mostly stiff crystals without moments, the gap's dE/d ln V was on average 1.0 eV from the measured one and its dE/dP 7 meV per GPa, though a soft crystal's error per GPa can be many times that, and those tests say nothing of a magnet's slopes."}, "notes": ["The slopes leave out spin–orbit coupling, which can change them.", "The remaining notes are on the crystal's structure and ground state.", "The magnetic orders were compared without spin–orbit coupling, which is strong on Ir, and can change which is lowest.", "r²SCAN can choose the wrong magnetic order, or give one to a crystal that really has none."], "caution": "Some of these results are doubtful; see the notes after them.", "values": {"gap_slope_with_pressure_meV_per_GPa": 4.6, "gap_slope_with_log_volume_eV": -0.58, "least_direct_gap_slope_with_log_volume_eV": null, "log_moment_slope_with_log_volume": 0.33, "hydrostatic_bulk_modulus_GPa": 126}, "structure": {"cell": {"a": 16.703, "b": 5.559, "c": 6.887, "beta": 113.81}, "sites": [["Sr", "4i", 0.1111, 0, 0.7076], ["Sr", "4i", 0.207, 0, 0.293], ["Sr", "4i", 0.452, 0, 0.7134], ["Zn", "2a", 0, 0, 0], ["Ir", "4i", 0.3319, 0, 0.0006], ["O", "4e", 0.25, 0.25, 0], ["O", "4i", 0.0551, 0, 0.3285], ["O", "4i", 0.2801, 0, 0.6794], ["O", "4i", 0.387, 0, 0.3202], ["O", "8j", 0.0873, 0.2597, 0.001]], "relaxed_in": "r²SCAN", "starting_structure": "a guess, made by putting other elements into another crystal's structure, and relaxing or resizing it with learned potentials"}, "ground_state": {"method": "r²SCAN", "program": "dft", "energy_above_hull_meV_per_atom": 4, "band_gap_eV": 0.12, "band_gap_with_spin_orbit_eV": 0.13, "magnetic_order": "antiferromagnetic"}, "notes_on_the_results": {"notes": ["With 1% less and more volume (steps of 0.01 in ln V), and the shape and atoms relaxed, in the same magnetic order, the pressure changes by +1.29 and −1.23 GPa, which is a bulk modulus of 126 GPa. Each 1% of volume changes a by 0.37%, b by 0.36% and c by 0.28%, and the angles too.", "The r²SCAN gap changes by +6 meV when squeezed and by −6 meV when stretched, so dE/d ln V is −0.58 eV and dE/dP is 4.6 meV per GPa.", "The least direct gap is given no slope, since the cell folds the bands of a smaller one.", "The integral of the spin density's size, which is 0.18 μB per atom, changes by −0.34% when squeezed and by +0.32% when stretched, so d ln m/d ln V is 0.33.", "A slope of under 1 eV in the volume is within the method's error, so even its sign is unsure.", "The remaining notes are on the crystal's structure and ground state.", "In its magnetic order, a distortion strains the crystal by up to 0.3% and shifts atoms by up to 0.04 Å, which is averaged out in the structure that is given.", "The ground state's band edges weren't searched for again with spin–orbit coupling, so its gap with that may be too wide.", "Without a U, the gap in r²SCAN of a compound with moments on an open d shell can be several times too narrow.", "By the formula's charges, its Ir has four 5d electrons, and in an octahedron spin–orbit coupling usually leaves such an ion with no moment (J = 0). So the real crystal may well have no moments on Ir, and no order of them. In our tests K₂OsBr₆ and Ba₂YIrO₆ kept their moments even with the coupling, though both are really non-magnetic (Warzanowski et al., doi:10.1103/PhysRevB.108.125120, 2023; and Hammerath et al., arXiv:1707.06027, 2017)."]}, "run_times": {"this_property": ["r²SCAN relaxation in a fixed cell, 9 runs (84 atoms, 45 k-points, spin-polarised): from 1.9 min (1 step) to 6.6 min (6 steps) on 16 vCPUs (AMD EPYC), summing to 46 min.", "r²SCAN single point with band energies, 3 runs (84 atoms, 45 k-points, bands at 54 k-points, spin-polarised): 4.5 to 6.3 min each on 16 vCPUs (AMD EPYC), summing to 16 min.", "Together these used 16 vCPU-hours."]}}